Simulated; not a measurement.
{"formula": "FeZrTe2", "space_group": "Pmna", "property": "relaxed structure and formation energy", "method": {"name": "r²SCAN+rVV10", "program": "dft", "known_error": "On layered crystals in our tests, it missed measured formation enthalpies by 0.08 eV per atom and volumes by 1.9% on average. Its competing phases and elements may have used any of our builds. Put on one zero, their energies agreed within 0.13 meV per atom in nine of ten, but about one magnetic run in fifty ended in another state."}, "notes": ["A learned potential took the relaxation's first steps, and DFT finished it. No distortion of lower symmetry was looked for, except any that an order of spins or orbitals brings, so the crystal may be unstable against one.", "The values with spin–orbit coupling rest on a further run, with no atom moved and the spins started along c. All the others leave it out.", "The hull is built from a list of measured and predicted phases of these elements, in the same method. Most of those were relaxed by a learned potential and then loosely by DFT, which in a few left the potential's cell as it was.", "In our tests the cohesive energies of 22 transition metals missed by 0.4 eV per atom on average, and a compound carries its elements' errors in proportion.", "The states at the Fermi level are averaged over about 0.1 eV.", "A label such as Te1 counts that element's sites, in the structure's order.", "Our list of phases has no other structure of this formula, so none was compared.", "r²SCAN+rVV10 can give a metal moments that are too large, or that the real one lacks, and can choose the wrong order.", "r²SCAN puts the magnetic metals Cr, Fe and Co too low in energy beside many of their compounds, so this crystal's energy above the hull may be too high."], "values": {"formation_energy_eV_per_atom": -0.621, "energy_above_hull_meV_per_atom": 171, "cohesive_energy_eV_per_atom": 4.6, "band_gap_eV": 0.0, "states_at_fermi_level_per_eV_per_atom": 0.48, "unenhanced_sommerfeld_coefficient_mJ_per_K2_per_mol_of_atoms": 1.13, "density_g_per_cm3": 6.51, "volume_Å3_per_atom": 25.64, "magnetic_order": "antiferromagnetic", "kind_of_order_is_decided_in_this_method": true, "net_moment_μB_per_formula_unit": 0.0, "formation_energy_with_spin_orbit_eV_per_atom": -0.614, "band_gap_with_spin_orbit_eV": 0.0, "states_at_fermi_level_with_spin_orbit_per_eV_per_atom": 0.48, "dimensions_of_bonding": 2, "is_polar": false, "nearest_neighbours_Å": {"Fe–Te": 2.58, "Fe–Zr": 2.75}, "neighbours": {"Fe": "4 Te (2 at 2.58, 1 at 2.65 and 1 at 2.68 Å), 4 Zr (2 at 2.75 and 2 at 3.16 Å) and 1 Fe at 2.93 Å [FeTe₄ tetrahedron, angles 99 to 117°]", "Zr": "4 Fe (2 at 2.75 and 2 at 3.16 Å), 6 Te (2 at 2.94, 2 at 2.97 and 2 at 3.22 Å) and 3 Zr (2 at 3.36 and 1 at 3.68 Å) [ZrTe₆ octahedron, angles 80 to 103°]", "Te1": "2 Fe at 2.58 Å (116° apart) and 2 Zr at 2.97 Å", "Te2": "2 Fe at 2.65 and 2.68 Å and 4 Zr (2 at 2.94 and 2 at 3.22 Å)"}, "lowest_mixture_of_other_formulas": [{"formula": "ZrTe2", "space_group": "P-3m1", "share_of_atoms": 0.75, "formation_energy_eV_per_atom": -1.057, "structure_is_from": "the Materials Project"}, {"formula": "Fe", "share_of_atoms": 0.25}], "energy_above_that_mixture_meV_per_atom": 171}, "structure": {"cell": {"a": 8.321, "b": 7.412, "c": 6.651}, "sites": [["Fe", "4h", 0, 0.1449, 0.1494], ["Zr", "4e", 0.2791, 0, 0], ["Te", "4g", 0.25, 0.3303, 0.25], ["Te", "4h", 0, 0.2067, 0.7574]], "relaxed_in": "r²SCAN+rVV10", "before_relaxation": {"source": "a calculated one from the Alexandria database", "space_group": "Pmna", "cell": {"a": 8.195, "b": 7.743, "c": 6.694}, "sites": [["Fe", "4h", 0, 0.1288, 0.1524], ["Zr", "4e", 0.2867, 0, 0], ["Te", "4g", 0.25, 0.3145, 0.25], ["Te", "4h", 0, 0.2053, 0.7668]]}}, "notes_on_the_results": {"notes": ["Through its 4 Te, Fe shares faces with 2 Zr, edges with 1 Fe and 2 Zr, and corners with 2 Fe (Fe–Te–Fe 116°) and 2 Zr. Through its 6 Te, Zr shares faces with 2 Fe and 2 Zr, edges with 2 Fe and 2 Zr, and corners with 2 Fe and 4 Zr (Zr–Te–Zr 120°).", "The strongest bonds, judged by their lengths, form layers, and the shortest contact between those is Te–Te at 4.01 Å.", "The formation energy is relative to ferromagnetic bcc Fe, ω-Zr (lower in r²SCAN+rVV10 than its usual form) and trigonal Te."]}, "run_times": {"relaxation_and_ground_state": ["The learned potential PET-OMat, first guess at the structure, which DFT may not use (16 atoms): 8 s on 4 vCPUs (Intel Xeon).", "r²SCAN+rVV10 single point (16 atoms, 24 k-points, spin-polarised): 3.2 min on 4 vCPUs (Intel Xeon).", "r²SCAN+rVV10 single point, 2 runs (16 atoms, 96 k-points, spin-polarised, light settings): 48 to 58 s each on 16 vCPUs (Intel Xeon).", "r²SCAN+rVV10 relaxation, 13 runs (spin-polarised): from 49 s (16 atoms, 96 k-points, 2 steps) to 5.5 min (32 atoms, 60 k-points, 9 steps) on 16 vCPUs (Intel Xeon), summing to 30 min.", "r²SCAN+rVV10 single point, 27 runs (light settings): from 6 s (16 atoms, 96 k-points) to 2.7 min (32 atoms, 48 k-points, spin-polarised) on 16 vCPUs (Intel Xeon), summing to 19 min.", "r²SCAN+rVV10 single point with band energies (32 atoms, 120 k-points, bands at 86 k-points, spin-polarised): 5.0 min on 16 vCPUs (Intel Xeon).", "r²SCAN+rVV10 single point with density of states (32 atoms, 30 k-points, 240-point k-mesh for the density of states, spin-polarised): 91 s on 16 vCPUs (Intel Xeon).", "r²SCAN+rVV10+SOC single point with density of states (32 atoms, 30 k-points, 240-point k-mesh for the density of states): 8.3 min on 16 vCPUs (Intel Xeon).", "Together these used 18 vCPU-hours."]}}